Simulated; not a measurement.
{"formula": "LaCu2AlS4", "space_group": "I222", "property": "Pockels effect", "method": {"name": "r²SCAN perturbation theory for χ⁽²⁾, the Raman tensors, the Born charges and the vibrations at Γ, in a clamped cell at 0 K and at low optical frequency", "program": "The DFT code, with our own scripts for combining those by Veithen, Gonze and Ghosez's formula", "known_error": "In our tests of χ⁽²⁾, from which the electrons' part follows, on CdTe, ZnGeP₂, GaAs and ZnO, whose gaps in r²SCAN are under 1.5 eV, the largest entries were 1.2, 1.2, 1.35 and 3.2 times those measured with infrared light (ZnO's by Zu et al., arXiv:2304.14532), and a smaller entry was far rougher."}, "notes": ["The electrons' response keeps r²SCAN's own gap, which is about 0.6 eV on its k-mesh, though a mesh can miss the band edges. The electrons' part of r doesn't rest on the vibrations, and is given for its own best directions.", "Copper's filled 3d levels lie too high in r²SCAN, which often makes the gap far too narrow, so the electrons' response may be several times too large.", "The remaining notes are on the crystal's structure and ground state.", "r²SCAN puts Cu's and Ag's filled d levels too high, so such a compound's gap is typically 0.6 to 1.1 eV too narrow, and can close."], "values": {"largest_r_pm_per_V": null, "largest_n3r_pm_per_V": null, "largest_n3r_over_the_permittivity_along_the_field_pm_per_V": null, "largest_electrons_part_pm_per_V": 1.02, "refractive_indices_for_light_polarised": {"along a": 2.834, "along b": 2.875, "along c": 2.72}}, "structure": {"cell": {"a": 6.307, "b": 6.649, "c": 7.507}, "sites": [["La", "2a", 0, 0, 0], ["Cu", "4j", 0, 0.5, 0.1818], ["Al", "2c", 0, 0, 0.5], ["S", "8k", 0.2088, 0.1925, 0.3276]], "relaxed_in": "r²SCAN", "starting_structure": "a calculated one from the Alexandria database"}, "ground_state": {"method": "r²SCAN", "program": "dft", "energy_above_hull_meV_per_atom": 78, "magnetic_order": "none"}, "notes_on_the_results": {"notes": ["No r is given. A vibration at Γ is imaginary, at 40i cm⁻¹, so in r²SCAN the crystal would distort, unless zero-point motion or heat holds it. The ions' response is given only at a minimum. That vibration's kinetic energy is 91% Cu. Moving the atoms along the vibration at 40i cm⁻¹ would lower the space group to C2."]}, "run_times": {"this_property": ["r²SCAN DFPT Raman tensors and χ⁽²⁾ with their ground state (8 atoms, 4×4×4 k-mesh, 7×7×7 k-mesh for the density and further k-points of its own for the field's response): 2.1 min on 16 vCPUs (Intel Xeon).", "r²SCAN DFPT Γ-point phonons, permittivity and Born charges with their ground state (8 atoms, 144 k-points, further k-points of its own for the field's response): 42 s on 16 vCPUs (Intel Xeon).", "r²SCAN DFPT Γ-point phonons with their ground state (8 atoms, 576 k-points): 72 s on 16 vCPUs (Intel Xeon).", "Together these used 64 vCPU-minutes."]}}